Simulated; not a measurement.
{"formula": "Ta2Mn3Ge", "space_group": "P6_3/mmc", "property": "magnetic moments under pressure", "method": {"name": "r²SCAN, from cells of slightly less and more volume with the shape and atoms relaxed, at 0 K", "program": "dft", "known_error": "In our tests of r²SCAN on three strongly magnetic metals, the net moment's fall with pressure was within 12% of the measured one in two of them, but three times too small in YFe₂, and in 29 crystals whose d ln m/d ln V was 1 or more, another meta-GGA found no magnetic order in half, and typically differed by a factor of two in the rest."}, "notes": ["r²SCAN can give V, Cr or Mn moments that are too large, or that the real metal lacks, and may then make it far too soft. In one test, on ten metals in which a third or more of the atoms were of those elements and had at least 1 μB, three bulk moduli were 24 to 43% below the measured ones, and the rest within 18%.", "The values leave out spin–orbit coupling.", "The remaining notes are on the crystal's structure and ground state.", "r²SCAN can give a metal moments that are too large, or that the real one lacks, and can choose the wrong order."], "values": {"log_moment_slope_with_log_volume": 2.26, "hydrostatic_bulk_modulus_GPa": 181}, "structure": {"cell": {"a": 4.943, "c": 7.903}, "sites": [["Ta", "4f", "1/3", "2/3", 0.0651], ["Mn", "6h", 0.8279, 0.6558, 0.25], ["Ge", "2a", 0, 0, 0]], "relaxed_in": "r²SCAN", "starting_structure": "a calculated one, made by putting other elements into a structure from the Materials Project or the Crystallography Open Database and relaxing it with the learned potential PET-OMat"}, "ground_state": {"method": "r²SCAN", "program": "dft", "energy_above_hull_meV_per_atom": 0, "magnetic_order": "antiferromagnetic"}, "notes_on_the_results": {"notes": ["With 2% less and more volume (steps of 0.02 in ln V), and the shape and atoms relaxed, in the same magnetic order, the pressure changes by +3.83 and −3.39 GPa, which is a bulk modulus of 181 GPa. Each 1% of volume changes a by 0.36% and c by 0.27%.", "The integral of the spin density's size, which is 1.31 μB per atom, changes by −4.41% when squeezed and by +4.62% when stretched, so d ln m/d ln V is 2.26."]}, "run_times": {"this_property": ["r²SCAN relaxation in a fixed cell, 5 runs (12 atoms, 700 k-points, spin-polarised): from 21 s (1 step) to 50 s (3 steps) on 16 vCPUs (AMD EPYC), summing to 2.9 min."]}}